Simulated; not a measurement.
{"formula": "NdSmBr5", "space_group": "P2_1/m", "property": "effective masses", "method": {"name": "r²SCAN+rVV10 without spin–orbit coupling or phonons, as the bare bands' conductivity masses, averaged over each edge's carriers at 300 K", "program": "Our DFT code and BoltzTraP2 26.3.1", "known_error": "We have no test on magnets or on bands as narrow as its holes', whose masses depend strongly on the functional, and whose real carriers often hop as small polarons."}, "notes": ["A carrier's mass is the harmonic mean over directions.", "The distance to the next band is the least at one k-point, among the states within 0.1 eV of the edge.", "Real 4f levels, which are left out, can lie within the gap, and then take the place of a band edge.", "The moments are held in their order, which a real crystal may have lost at 300 K. Another order, even of nearly the same energy, can halve or double a heavy mass.", "Values are capped at 50 mₑ. A heavier mass is only rough, and the interpolation's noise can make it far too light.", "The remaining notes are on the crystal's structure and ground state.", "Nd and Sm are calculated as trivalent, with their 4f electrons held in the core, so those moments and levels are left out. Their PAW files are pslibrary's, regenerated with an added f projector that was set by agreement with VASP.", "r²SCAN+rVV10 can choose the wrong magnetic order, or give one to a crystal that really has none."], "caution": "The crystal's structure or ground state is in some doubt; see the notes after the results.", "structure": {"cell": {"a": 7.792, "b": 4.106, "c": 13.188, "beta": 89.36}, "sites": [["Nd", "2e", 0.0816, 0.25, 0.1607], ["Sm", "2e", 0.5783, 0.25, 0.6583], ["Br", "2e", 0.1509, 0.25, 0.9289], ["Br", "2e", 0.3098, 0.25, 0.4894], ["Br", "2e", 0.6624, 0.25, 0.2755], ["Br", "2e", 0.6446, 0.25, 0.8792], ["Br", "2e", 0.954, 0.25, 0.6759]], "relaxed_in": "r²SCAN+rVV10", "starting_structure": "a calculated one from the Alexandria database"}, "values": {"electron_mass_mₑ": 1.9, "electron_masses_by_direction_mₑ": {"along b": 0.89, "at 17° from a": 3.5, "at 17° from the normal to the ab plane": 4.9}, "electron_density_of_states_mass_mₑ": 1.8, "effective_density_of_conduction_states_at_300_K_per_cm3": 6.3e+19, "distance_to_the_next_conduction_band_of_its_spin_eV": 0.01, "hole_mass_mₑ": 7.8, "hole_masses_by_direction_mₑ": {"along b": 2.8, "at 2° from c": 46, "at 2° from the normal to the bc plane": "over 50"}, "hole_density_of_states_mass_mₑ": 8.5, "effective_density_of_valence_states_at_300_K_per_cm3": 6.2e+20, "distance_to_the_next_valence_band_of_its_spin_eV": 0.0}, "ground_state": {"method": "r²SCAN+rVV10", "program": "our DFT code", "energy_above_hull_meV_per_atom": 0, "magnetic_order_without_4f_moments": "antiferromagnetic"}, "notes_on_the_results": {"notes": ["Holes: 2.80 mₑ along b, 45.5 at 2° from c and 140 at 2° from the normal to the bc plane, with a harmonic mean of 7.77. Their density-of-states mass, with all bands and valleys, is 8.45 mₑ. At the edge's own wavevector, the next band of its spin lies 0.06 eV lower. Among the states within 0.1 eV of the edge, that vertical distance falls to zero.", "The magnetic cell is twice as large as the crystal's primitive cell. That folds the bands, so the next band can be the same one, brought from another wavevector.", "The remaining notes are on the crystal's structure and ground state.", "The crystal's strongest bonds, judged by their lengths, formed layers before its relaxation, and now form a three-dimensional network.", "Sm's empty 4f level may really lie below the conduction band, and narrow the gap. Sm is really divalent in salts such as its diiodide, but is held trivalent here. This crystal's salt-forming anions can't take three electrons from each Sm, so it may really hold Sm²⁺, with another gap, volume and energy, or lie above a mixture that does. Nd is really divalent in salts such as its diiodide, but is held trivalent here. This crystal's salt-forming anions can't take three electrons from each Nd, so it may really hold Nd²⁺, with another gap, volume and energy, or lie above a mixture that does."]}, "run_times": {"this_property": ["Our DFT code, r²SCAN+rVV10 single point with band energies, 6 runs (28 atoms, 48 k-points, spin-polarised): from 23 s (bands at 1 k-point) to 5.8 min (bands at 320 k-points) on 16 vCPUs (Intel Xeon), summing to 18 min.", "BoltzTraP2, band interpolation and Boltzmann transport (28 atoms, 10 bands, 297 irreducible k-points): 3 s on 4 vCPUs (AMD EPYC).", "Together these used 4.8 vCPU-hours."]}}